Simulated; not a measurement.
{"formula": "Ti5Mo2Rh", "space_group": "Pbam", "property": "Bader charges", "method": {"name": "r²SCAN, with Bader's analysis of the density", "program": "our DFT code", "known_error": "In our tests on over 100 crystals, our DFT code's and VASP's mean charges of an element differed by 0.01 e in the median, and by about 0.3 e at most, in perchlorates, where our DFT code's match a calculation with all the electrons."}, "notes": ["Sites are numbered by element in the order of the structure's list, and are given only where an element's atoms differ by 0.05 e or more.", "A Bader charge is not an oxidation state: in a salt it's usually smaller, and in an alloy it also counts how the atoms share the space.", "Our own script averages the atoms' charges, and gives any maximum of the density on a bond between two like atoms of a non-metal or metalloid to those atoms.", "Electrons between the atoms, as in an electride, count as an atom's unless the density has a maximum there.", "The remaining notes are on the crystal's structure and ground state.", "r²SCAN can give a metal moments that are too large, or that the real one lacks, and can choose the wrong order."], "structure": {"cell": {"a": 5.347, "b": 10.569, "c": 4.493}, "sites": [["Ti", "2a", 0, 0, 0], ["Ti", "4g", 0.1315, 0.2614, 0], ["Ti", "4h", 0.167, 0.6111, 0.5], ["Mo", "4h", 0.1569, 0.8651, 0.5], ["Rh", "2c", 0, 0.5, 0]], "relaxed_in": "r²SCAN", "starting_structure": "a calculated one from the Alexandria database"}, "values": {"mean_charges_e": {"Ti": 1.06, "Mo": -1.53, "Rh": -2.21}, "charges_of_unlike_sites_e": {"Ti1": 1.15, "Ti2": 0.96, "Ti3": 1.1}, "mean_basin_volumes_Å3": {"Ti": 11.2, "Mo": 23.5, "Rh": 23.8}}, "ground_state": {"method": "r²SCAN", "program": "our DFT code", "energy_above_hull_meV_per_atom": 33, "magnetic_order": "ferromagnetic"}, "run_times": {"this_property": ["Our DFT code, r²SCAN single point with Bader charges (16 atoms, 384 k-points, spin-polarised): 59 s on 16 vCPUs (Intel Xeon)."]}}